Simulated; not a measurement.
{"formula": "Cu6AuSn", "space_group": "P-6m2", "property": "electric field gradients and quadrupole couplings", "method": {"name": "r²SCAN", "program": "dft", "known_error": "These runs use's own PAW data, which differ from the ground state's."}, "notes": ["The gradients are for atoms at rest. Vzz is the tensor's principal value of largest size. A coupling is the size of eQVzz/h, for the isotope's tabulated quadrupole moment Q (Stone, IAEA, INDC(NDS)-0833, 2021). A site's number counts its element's sites in the structure's order.", "Spin–orbit coupling is left out, which can move the gradients at and beside Au and Sn. In our tests it moved some heavy elements' by next to nothing, and Bi's in Bi₂Se₃ by over half."], "caution": "Some of these results are doubtful; see the notes after them.", "structure": {"cell": {"a": 5.363, "c": 4.328}, "sites": [["Cu", "3j", 0.5084, 0.4916, 0], ["Cu", "3k", 0.8265, 0.1735, 0.5], ["Au", "1a", 0, 0, 0], ["Sn", "1d", "1/3", "2/3", 0.5]], "relaxed_in": "r²SCAN", "starting_structure": "a calculated one from the Alexandria database"}, "values": {"sites": {"Cu1": {"Vzz_1e21_V_per_m2": -1.42, "asymmetry": 0.21, "isotope": "63Cu", "quadrupole_coupling_size_MHz": 7.57, "highest_NQR_line_MHz": 3.81}, "Cu2": {"Vzz_1e21_V_per_m2": 2.6, "asymmetry": 0.0, "isotope": "63Cu", "quadrupole_coupling_size_MHz": 13.9, "highest_NQR_line_MHz": 6.93}, "Au": {"Vzz_1e21_V_per_m2": -0.12, "asymmetry": 0.37, "Vzz_axis": "along c", "isotope": "197Au", "quadrupole_coupling_size_MHz": 1.58, "highest_NQR_line_MHz": 0.81}, "Sn": {"Vzz_1e21_V_per_m2": null}}}, "ground_state": {"method": "r²SCAN", "program": "dft", "energy_above_hull_meV_per_atom": 32, "magnetic_order": "none"}, "notes_on_the_results": {"notes": ["In 10²¹ V/m², Vzz comes out as +0.09 (asymmetry 0.71) at Sn. That isn't given as a value, since it changes much with the k-points.", "At Au, a coarser mesh of k-points changes the gradient by 22%.", "By Löwdin's projections in the DFT code, Au's d orbitals hold 9.76 electrons, and dxy + dx²−y² − (dxz + dyz)/2 − dz² is 0.00, with z along the axis of Vzz. These counts move charge from anions to cations, so they compare only between sites with like neighbours, and to about 0.03 electron. A positive imbalance makes Vzz more positive, but uneven p orbitals, which aren't counted, often outweigh it.", "The gradient at Au is less sure than the known error says. Those of linear gold(I) were 11 to 38% too small, and those of square-planar gold(III) up to 1.9 mm/s off, most of all where the measured one is near zero.", "At Cu1 and Cu2, a coarser mesh of k-points may change the gradient by up to a quarter, or by 0.04 × 10²¹ V/m² where it is small.", "The remaining notes are on the crystal's structure and ground state.", "The crystal's relaxation began in space group Amm2 with 8 atoms in the primitive cell, and ended within 0.03 Å of the higher symmetry of space group P-6m2."]}, "run_times": {"this_property": ["r²SCAN single point with electric field gradients (8 atoms, 3,510 k-points): 4.4 min on 4 vCPUs (Intel Xeon).", "r²SCAN single point with electric field gradients on a coarser k-mesh as a check (8 atoms, 1,728 k-points): 2.4 min on 4 vCPUs (Intel Xeon).", "r²SCAN single point (8 atoms, 864 k-points): 70 s on 4 vCPUs (AMD EPYC).", "Together these used 32 vCPU-minutes."]}}